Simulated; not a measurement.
{"formula": "Hg3MoTe2F6", "space_group": "C2/m", "property": "effective masses", "method": {"name": "r²SCAN+U+rVV10 without spin–orbit coupling or phonons, as the bare bands' conductivity masses, averaged over each edge's carriers at 300 K", "program": "The DFT code and BoltzTraP2 26.3.1"}, "notes": ["A carrier's mass is the harmonic mean over directions.", "The distance to the next band is the least at one k-point, among the states within 0.1 eV of the edge.", "A density-of-states mass is that of one band with both spins which would hold as many carriers.", "Spin–orbit coupling on its heavy atoms can change the masses markedly.", "The moments are held in their order, which a real crystal may have lost at 300 K. Another order, even of nearly the same energy, can halve or double a heavy mass.", "These masses can depend strongly on the U, and with the same U two codes differed by a quarter in one of our tests. Real carriers in such a crystal may hop as small polarons, which are left out.", "Coordinates of k are in the reciprocal axes of the conventional cell.", "The remaining notes are on the crystal's structure and ground state.", "r²SCAN+U+rVV10 can choose the wrong magnetic order, or give one to a crystal that really has none."], "caution": "Some of these results are doubtful; see the notes after them.", "structure": {"cell": {"a": 13.592, "b": 7.293, "c": 4.9, "beta": 100.28}, "sites": [["Hg", "2a", 0, 0, 0], ["Hg", "4f", 0.25, 0.25, 0.5], ["Mo", "2d", 0, 0.5, 0.5], ["Te", "4i", 0.1989, 0, 0.1026], ["F", "4i", 0.3977, 0, 0.7311], ["F", "8j", 0.0739, 0.2961, 0.7133]], "relaxed_in": "r²SCAN+U+rVV10 (U = 2.7 eV on Mo)", "starting_structure": "a calculated one from the Alexandria database"}, "values": {"electron_mass_mₑ": 0.92, "electron_masses_by_direction_mₑ": {"along b": 0.51, "at 27° from c": 0.96, "at 17° from [101]": 3.6}, "electron_mass_within_layers_mₑ": 0.9, "electron_density_of_states_mass_mₑ": 1.2, "effective_density_of_conduction_states_at_300_K_per_cm3": 3.1e+19, "conduction_bottom_at": "near k = (0.01, 0.37, −0.49)", "distance_to_the_next_conduction_band_of_its_spin_eV": 0.42, "distance_to_the_conduction_bottom_of_the_other_spin_eV": 0.21, "hole_mass_mₑ": 4.5, "hole_masses_by_direction_mₑ": {"at 6° from the normal to the bc plane": 3.2, "along b": 4.4, "at 6° from c": 7.7}, "hole_mass_within_layers_mₑ": 3.9, "hole_density_of_states_mass_mₑ": 2.4, "effective_density_of_valence_states_at_300_K_per_cm3": 9.2e+19, "valence_top_at": "Γ", "distance_to_the_next_valence_band_of_its_spin_eV": 0.08, "distance_to_the_valence_top_of_the_other_spin_eV": 1.22}, "ground_state": {"method": "r²SCAN+U+rVV10", "program": "dft", "energy_above_hull_meV_per_atom": 0, "magnetic_order": "ferromagnetic", "kind_of_order_is_decided_in_this_method": false}, "notes_on_the_results": {"notes": ["The remaining notes are on the crystal's structure and ground state.", "The magnetic order is undecided, since the lowest states are too close to rank with confidence.", "The gap depends on the order: in r²SCAN+U+rVV10 and on the same k-points, another state, with opposed spins and no net moment, has a gap that is 0.15 eV wider.", "The gap in r²SCAN+U+rVV10 may be too narrow, but a U on Mo or W can also open a gap in a crystal that is really a metal."], "on_the_method": {"known_error": "We have no test on magnets or on bands as narrow as its holes', whose masses depend strongly on the functional and the U, and whose real carriers often hop as small polarons."}}, "run_times": {"this_property": ["r²SCAN+U+rVV10 single point with band energies, 7 runs (12 atoms, 192 k-points, spin-polarised): from 15 s (bands at 14 k-points) to 76 s (bands at 320 k-points) on 16 vCPUs (Intel Xeon), summing to 4.6 min.", "BoltzTraP2, band interpolation and Boltzmann transport (12 atoms, 5 bands, 596 irreducible k-points): 22 s on 4 vCPUs (Intel Xeon).", "Together these used 75 vCPU-minutes."]}}